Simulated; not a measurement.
{"formula": "CaHf4N6", "space_group": "Cmcm", "property": "effective masses", "method": {"name": "r²SCAN without spin–orbit coupling or phonons, as the bare bands' conductivity masses, averaged over each edge's carriers at 300 K", "program": "The DFT code and BoltzTraP2 26.3.1", "known_error": "In our tests against HSE06 with spin–orbit coupling, r²SCAN's mean masses were 8% off for the electrons of 12 semiconductors and 13% off for the holes of nine, which were mostly too light."}, "notes": ["A carrier's mass is the harmonic mean over directions.", "The distance to the next band is the least at one k-point, among the states within 0.1 eV of the edge.", "Coordinates of k are in the reciprocal axes of the conventional cell."], "structure": {"cell": {"a": 3.177, "b": 10.59, "c": 16.545}, "sites": [["Ca", "4c", 0, 0.1526, 0.25], ["Hf", "8f", 0, 0.103, 0.641], ["Hf", "8f", 0, 0.3683, 0.5484], ["N", "4a", 0, 0, 0], ["N", "4c", 0, 0.8158, 0.25], ["N", "8f", 0, 0.2659, 0.0791], ["N", "8f", 0, 0.4727, 0.6539]], "relaxed_in": "r²SCAN", "starting_structure": "a calculated one from the Alexandria database"}, "values": {"electron_mass_mₑ": 0.69, "electron_masses_by_direction_mₑ": {"along a": 0.36, "along b": 0.92, "along c": 1.9}, "electron_density_of_states_mass_mₑ": 0.75, "effective_density_of_conduction_states_at_300_K_per_cm3": 1.6e+19, "conduction_bottom_at": "zone-boundary point k = (0, 1, 0)", "distance_to_the_next_conduction_band_eV": 0.0, "hole_mass_mₑ": 1.4, "hole_masses_by_direction_mₑ": {"along a": 0.59, "along b": 3.1, "along c": 12}, "hole_density_of_states_mass_mₑ": 2.8, "effective_density_of_valence_states_at_300_K_per_cm3": 1.2e+20, "valence_top_at": "zone-boundary point k = (0, 1, 0)", "distance_to_the_next_valence_band_eV": 0.0}, "ground_state": {"method": "r²SCAN", "program": "dft", "energy_above_hull_meV_per_atom": 0, "magnetic_order": "none"}, "notes_on_the_results": {"notes": ["The remaining notes are on the crystal's structure and ground state.", "At its size, the gap in r²SCAN is typically 20 to 40% too narrow, by our tests, and can be under half the real one."]}, "run_times": {"this_property": ["r²SCAN single point with band energies, 6 runs (22 atoms, 40 k-points): from 14 s (bands at 54 k-points) to 44 s (bands at 320 k-points) on 16 vCPUs, summing to 3.3 min.", "BoltzTraP2, band interpolation and Boltzmann transport (22 atoms, 8 bands, 555 irreducible k-points): 16 s on 4 vCPUs (Intel Xeon).", "Together these used 54 vCPU-minutes."]}}